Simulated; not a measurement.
{"formula": "Sr2Au2In", "space_group": "C2/c", "property": "Bader charges", "method": {"name": "r²SCAN, with Bader's analysis of the density", "program": "our DFT code", "known_error": "In our tests on over 100 crystals, our DFT code's and VASP's mean charges of an element differed by 0.01 e in the median, and by about 0.3 e at most, in perchlorates, where our DFT code's match a calculation with all the electrons."}, "notes": ["A Bader charge is not an oxidation state: in a salt it's usually smaller, and in an alloy it also counts how the atoms share the space.", "Our own script averages the atoms' charges, and gives any maximum of the density on a bond between two like atoms of a non-metal or metalloid to those atoms.", "Electrons between the atoms, as in an electride, count as an atom's unless the density has a maximum there.", "The values leave out spin–orbit coupling."], "values": {"mean_charges_e": {"Sr": 1.36, "Au": -1.19, "In": -0.34}, "mean_basin_volumes_Å3": {"Sr": 20.6, "Au": 32.3, "In": 32.1}}, "structure": {"cell": {"a": 10.987, "b": 6.091, "c": 8.514, "beta": 104.29}, "sites": [["Sr", "8f", 0.1492, 0.1443, 0.1488], ["Au", "8f", 0.1367, 0.3624, 0.4943], ["In", "4e", 0, 0.652, 0.25]], "relaxed_in": "r²SCAN", "starting_structure": "a calculated one from the Alexandria database"}, "ground_state": {"method": "r²SCAN", "program": "our DFT code", "energy_above_hull_meV_per_atom": 29, "magnetic_order": "none"}, "run_times": {"this_property": ["Our DFT code, r²SCAN single point with Bader charges (10 atoms, 320 k-points): 14 s on 16 vCPUs (AMD EPYC)."]}}